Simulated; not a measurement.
{"formula": "Rh5Pt3", "space_group": "P4/mmm", "property": "optical response and colour of a metal", "method": {"name": "r²SCAN", "program": "dft", "known_error": "In our tests on 21 metals, its reflectance near 633 nm missed the measured one by 4 percentage points in the median, but by 19 to 28 in copper, TiN and AuAl₂, and in an earlier test by 38 in VN."}, "notes": ["The spectrum is that of independent particles, without local fields or spin–orbit coupling. The free electrons' damping isn't calculated, but taken as 0.1 eV. The transitions between bands are smeared by 0.1 eV, and their lifetimes, which would smooth peaks and dips, are left out.", "A reflectance is a flat surface's at normal incidence, and the colour is that of its mirror reflection in daylight. They and ε are means over polarisations. The film is free-standing and has that mean ε, and the sunlight is AM1.5G. The sphere is far smaller than the wavelength, and a value for a range is a mean over photon energy.", "These are the figures of the magnetic order that is given, and can change much with that order. The plasma energy and colour can be far off if the moments are false.", "The lowest plasmon is taken as the first energy at which ε₁ rises through zero with an ε₂ under 2, or under 5 if that zero is sharp.", "The remaining notes are on the crystal's structure and ground state.", "The magnetic orders were compared without spin–orbit coupling, which is strong on Rh, and can change which is lowest.", "r²SCAN can give a metal moments that are too large, or that the real one lacks, and can choose the wrong order."], "caution": "The crystal's structure or ground state is in some doubt; see the notes after the results.", "structure": {"cell": {"a": 2.721, "c": 15.476}, "sites": [["Rh", "1a", 0, 0, 0], ["Rh", "2g", 0, 0, 0.2541], ["Rh", "2h", 0.5, 0.5, 0.372], ["Pt", "1b", 0, 0, 0.5], ["Pt", "2h", 0.5, 0.5, 0.1266]], "relaxed_in": "r²SCAN", "starting_structure": "a calculated one from the Alexandria database"}, "values": {"unscreened_plasma_energy_of_free_electrons_eV": 7.47, "least_unscreened_plasma_energy_over_polarisations_eV": 6.85, "polarisation_of_plasmon_and_onset": "across c", "lowest_plasmon_eV": null, "interband_onset_eV": null, "reflectance_percent": {"450 nm": 76, "550 nm": 81, "633 nm": 80, "650 nm": 80}, "permittivity_at_633_nm": {"ε1": -30, "ε2": 30}, "interband_ε2": {"0.5 eV": 190, "0.75 eV": 87, "1 eV": 61, "1.25 eV": 46, "1.5 eV": 39, "2 eV": 29, "3 eV": 14, "5 eV": 4.2}, "plasmonic_quality_−ε1/ε2_at_633_nm": 1.0, "colour_CIELAB": {"L*": 92, "a*": -1, "b*": 3, "C*": 3}, "sunlight_absorbed_by_an_opaque_piece_percent": 17, "daylight_through_a_10_nm_film_percent": 12, "width_of_hyperbolic_range_eV": 0.0, "absorption_of_a_small_sphere_in_water_um2_per_um3": {"400 to 700 nm": 7.2, "700 to 1350 nm": 1.5}, "mean_interband_ε2_from_800_to_2500_nm": 72}, "ground_state": {"method": "r²SCAN", "program": "dft", "energy_above_hull_meV_per_atom": 4, "magnetic_order": "ferromagnetic", "kind_of_order_is_decided_in_this_method": false}, "notes_on_the_results": {"notes": ["The free electrons' plasma energy is 7.47 eV (7.8 across c and 6.9 along c). The plasmon is given for light polarised across c, where the crystal conducts best. That polarisation's ε₁ first rises through zero at 8.42 eV, but with an ε₂ of 2.4 that is too damped to count as a plasmon. With such a loss a zero counts only if its width is under a fifth of its energy, and this one's width is more than that energy. That polarisation has no plasmon up to 24 eV.", "For light polarised across c, the ε₂ of the transitions between bands is already over 1 at 0.3 eV, the lowest energy that is looked at, so no onset is given.", "The absorption of a small sphere of it in water has no strong, clear peak between 0.5 and 5 eV, but rises to 105 μm² per μm³ by 5 eV. The sphere's plasmon needs ε₁ near −3.5 and a small ε₂.", "The remaining notes are on the crystal's structure and ground state.", "The magnetic order is undecided, since the lowest states are too close to rank with confidence.", "Spin–orbit coupling takes the ground state's largest spin moment from 0.74 to 0.50 μB."]}, "run_times": {"this_property": ["r²SCAN single point with independent-particle optics (8 atoms, 784 k-points, 151 bands, k·p interpolation between the k-points, spin-polarised): 4.9 min on 4 vCPUs (AMD EPYC)."]}}